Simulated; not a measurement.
{"formula": "Sr2YMnS5", "space_group": "Cmc2_1", "property": "orbital make-up of the electronic states", "method": {"name": "r²SCAN, with Löwdin's projections of the states", "program": "our DFT code", "known_error": "In our tests on 61 crystals, our DFT code and VASP agreed within 0.05 eV on a centre and 1 point on a share nine times in ten, but another choice of orbitals often changes a share by 10 to 60% of itself, and typically moves a centre by 0.1 eV, or by 0.3 for an early metal's d and 0.7 for a metal's p."}, "notes": ["Our DFT code projects the states on free atoms' orbitals, made orthogonal by Löwdin's method, and our own script averages over energy, so counts and shares are approximate.", "A shell's centre is the mean energy of the middle 80% of its filled states, over all its element's atoms, and its marks are the means around their 10% and 90% points. Its count includes its share of the bonds, so a formally empty shell has one too.", "Energies are from the valence-band top, and states are counted down to −12 eV, or −17 for Y 4d and S 3p. A shell may have gaps between its marks, so its centre is a mean and needn't be a level. Weight in a distant band can pull a mark far out, and the centre too.", "The shares of the highest filled and the lowest empty state are means over any states that are degenerate with them. Those within 0.3 eV can differ, since a flatter band nearby can outweigh that state.", "The rest of the states lies in shells that aren't named, such as most elements' outer s, or in no orbital, as between the atoms. Most metals' empty p shells aren't projected on, so their neighbours' counts and shares take in part of that weight.", "The empty d shell of Sr is projected on for the shares, and not for the counts.", "The d shells of Sr and Y are wide enough to take in part of the neighbours' states, so their weight in the filled states can be too high.", "The remaining notes are on the crystal's structure and ground state.", "r²SCAN can choose the wrong magnetic order, or give one to a crystal that really has none."], "caution": "The crystal's structure or ground state is in some doubt; see the notes after the results.", "structure": {"cell": {"a": 4.057, "b": 17.403, "c": 12.193}, "sites": [["Sr", "4a", 0, 0.1199, 0], ["Sr", "4a", 0, 0.1245, 0.3509], ["Y", "4a", 0, 0.1998, 0.6593], ["Mn", "4a", 0, 0.4468, 0.2518], ["S", "4a", 0, 0.0324, 0.6676], ["S", "4a", 0, 0.3038, 0.0125], ["S", "4a", 0, 0.3185, 0.3159], ["S", "4a", 0, 0.3497, 0.6748], ["S", "4a", 0, 0.4993, 0.9159]], "relaxed_in": "r²SCAN", "starting_structure": "a calculated one from the Alexandria database"}, "values": {"filled_shells": {"Y 4d": {"electrons_per_atom": 1.8, "centre_eV": null, "lower_mark_eV": null, "upper_mark_eV": -1.4}, "Mn 3d": {"electrons_per_atom": 5.3, "centre_eV": -2.8, "lower_mark_eV": -4.1, "upper_mark_eV": -0.7}, "S 3p": {"electrons_per_atom": 5.0, "centre_eV": -2.24, "lower_mark_eV": -3.9, "upper_mark_eV": -0.9}}, "shares_within_0.3_eV_of_the_valence_band_top_percent": {"S 3p": 61, "Mn 3d": 31, "Sr 4d": 3, "Y 4d": 2, "the rest": 3}, "shares_within_0.3_eV_of_the_conduction_band_bottom_percent": {"S 3p": 61, "Mn 3d": 30, "Y 4d": 3, "Sr 4d": 2, "the rest": 4}, "shares_of_the_highest_filled_state_percent": {"S 3p": 64, "Mn 3d": 30, "Sr 4d": 2, "Y 4d": 1, "the rest": 3}, "shares_of_the_lowest_empty_state_percent": {"S 3p": 62, "Mn 3d": 29, "Sr 4d": 2, "Y 4d": 1, "the rest": 6}}, "ground_state": {"method": "r²SCAN", "program": "our DFT code", "energy_above_hull_meV_per_atom": 60, "magnetic_order": "antiferromagnetic"}, "notes_on_the_results": {"notes": ["Part of Y 4d lies far down, among the s bands, which pull its lower mark down to −11.8 eV, and can pull its centre too, which comes out at −3.51 eV, so neither is given as a value.", "The remaining notes are on the crystal's structure and ground state.", "Against the structure on which the magnetic orders were first compared, the lowest one's relaxation strains the crystal by up to 1.3% and shifts atoms by up to 0.14 Å.", "Calculated moments can open a gap as narrow as this crystal's in one that is really a metal, as r²SCAN's do in TaSe₂, though a real gap may also be wider."]}, "run_times": {"this_property": ["Our DFT code, r²SCAN single point with density of states, 2 runs (36 atoms, 48 k-points, 245-point k-mesh for the density of states, spin-polarised): 8.2 to 8.4 min each on 16 vCPUs (AMD EPYC).", "Of these, the runs added for the analysis of the shells (methods run: r²SCAN) used 2.2 vCPU-hours.", "Of these, the runs added for the analysis of the band edges (methods run: r²SCAN) used 2.2 vCPU-hours.", "A calculation may also rest on runs that weren't added for it."]}}